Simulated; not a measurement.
{"formula": "K2TcF6", "space_group": "P4_2/mnm", "property": "relaxed structure and formation energy", "method": {"name": "r²SCAN", "program": "dft", "known_error": "On oxides and halides in our tests, it missed measured formation enthalpies by 0.07 eV per atom and volumes by 1% on average. Its competing phases and elements may have used any of our builds. Put on one zero, their energies agreed within 0.13 meV per atom in nine of ten, but about one magnetic run in fifty ended in another state."}, "notes": ["A learned potential took the relaxation's first steps, and DFT finished it. No distortion of lower symmetry was looked for, except any that an order of spins or orbitals brings, so the crystal may be unstable against one.", "The hull is built from a list of measured and predicted phases of these elements, in the same method. Most of those were relaxed by a learned potential and then loosely by DFT, which in a few left the potential's cell as it was.", "In our tests the cohesive energies of 22 transition metals missed by 0.4 eV per atom on average, and a compound carries its elements' errors in proportion.", "The density takes Tc's mass number as 98.", "A label such as F1 counts that element's sites, in the structure's order.", "The formation energy is relative to bcc K, hcp Tc and F₂ molecules.", "Technetium has no stable isotope, so this crystal is radioactive.", "r²SCAN can choose the wrong magnetic order, or give one to a crystal that really has none."], "caution": "Some of these results are doubtful; see the notes after them.", "values": {"formation_energy_eV_per_atom": -2.831, "energy_above_hull_meV_per_atom": 32, "cohesive_energy_eV_per_atom": 4.3, "band_gap_eV": 2.88, "gap_is_direct": false, "least_direct_gap_eV": 4.26, "density_g_per_cm3": 2.87, "volume_Å3_per_atom": 18.64, "magnetic_order": "ferromagnetic", "kind_of_order_is_decided_in_this_method": false, "net_moment_μB_per_formula_unit": 3.0, "dimensions_of_bonding": 3, "is_polar": false, "nearest_neighbours_Å": {"Tc–F": 1.94, "K–F": 2.58}, "neighbours": {"K": "6 F (2 at 2.58, 2 at 2.66 and 2 at 2.68 Å)", "Tc": "6 F (2 at 1.94 and 4 at 1.95 Å) [TcF₆ octahedron, angles 86 to 94°]", "F1": "1 Tc at 1.94 Å and 2 K at 2.66 Å", "F2": "1 Tc at 1.95 Å and 2 K at 2.58 and 2.68 Å"}, "shortest_distances_of_other_pairs_Å": {"K–K": 3.63, "K–Tc": 3.75}, "lowest_mixture_of_other_formulas": [{"formula": "KTcF5", "space_group": "C2/c", "share_of_atoms": 0.778, "formation_energy_eV_per_atom": -2.671, "structure_is_from": "Alexandria"}, {"formula": "KF", "space_group": "Fm-3m", "share_of_atoms": 0.222, "formation_energy_eV_per_atom": -2.929, "structure_is_from": "the Materials Project"}], "energy_above_that_mixture_meV_per_atom": -103}, "measured": ["Measured on K2TcF6 (P-3m1): volume 14.91 Å³/atom (213 K, diffraction)."], "structure": {"cell": {"a": 5.493, "c": 11.121}, "sites": [["K", "4e", 0, 0, 0.3369], ["Tc", "2a", 0, 0, 0], ["F", "4f", 0.2503, 0.2503, 0], ["F", "8j", 0.3286, 0.3286, 0.3724]], "relaxed_in": "r²SCAN", "before_relaxation": {"source": "a calculated one from the Alexandria database", "space_group": "P4_2/mnm", "cell": {"a": 5.576, "c": 11.262}, "sites": [["K", "4e", 0, 0, 0.3367], ["Tc", "2a", 0, 0, 0], ["F", "4f", 0.2496, 0.2496, 0], ["F", "8j", 0.3286, 0.3286, 0.372]]}}, "notes_on_the_results": {"notes": ["The lowest orders that were compared lie within 1 meV per magnetic atom of each other, so in this method the crystal would order only below about 10 K, if at all, unless other pairs of spins couple more strongly.", "The crystal lies 32 meV per atom above another structure of this formula, a measured one (COD 4335230) in space group P-3m1. That structure has a formation energy of −2.863 eV per atom and 14.9 Å³ per atom, and is listed with 9 atoms in its primitive cell. On its own mesh of k-points, that structure's gap is 2.7 eV in r²SCAN (a full calculation may find another magnetic order, and a gap that differs by about 1 eV).", "The magnetic order is undecided, since the lowest states are too close to rank with confidence.", "The band gap runs from the top of the valence bands at Γ in the majority spin to the bottom of the conduction bands at Γ in the other. The least direct gap within one spin lies at R.", "Without a U, the gap in r²SCAN of a compound with moments on an open d shell can be several times too narrow."]}, "run_times": {"relaxation_and_ground_state": ["The learned potential PET-MAD, first guess at the structure, which DFT may not use (18 atoms): 9 s on 4 vCPUs (Intel Xeon).", "r²SCAN single point, 6 runs: from 14 s (18 atoms, 32 k-points, light settings) to 48 s (36 atoms, 18 k-points, spin-polarised, light settings) on 4 vCPUs (Intel Xeon), summing to 2.6 min.", "r²SCAN single point, 4 runs (spin-polarised): from 12 s to 18 s (both of those: 18 atoms, 128 k-points) on 16 vCPUs (Intel Xeon), summing to 61 s.", "r²SCAN relaxation (18 atoms, 32 k-points, spin-polarised, 5 steps): 10 s on 16 vCPUs (Intel Xeon).", "r²SCAN single point with band energies, 2 runs (18 atoms, 128 k-points, spin-polarised): 10 s (bands at 16 k-points) and 17 s (bands at 44 k-points) on 16 vCPUs (Intel Xeon).", "Together these used 37 vCPU-minutes."]}}